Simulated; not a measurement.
{"formula": "ZnNiP2O7", "space_group": "P-1", "property": "refractive index and optical absorption", "method": {"name": "r²SCAN+U by independent particles, moved to HSE06's gap, without excitons, local fields, phonons or spin–orbit coupling", "program": "dft", "known_error": "We have no test on magnets, and in our tests on 54 other crystals with direct gaps over 1.2 eV, it missed the refractive index measured below the gap by 3% on average."}, "notes": ["In a magnet one shift for all transitions is crude, and those within an ion's own shell, which colour many such crystals, are missing.", "The onsets share the error of HSE06's gap. In our tests on 44 magnetic insulators of 3d metals, HSE06 missed the measured gap, mostly an edge of absorption, by 0.7 eV on average, and was usually too wide.", "The remaining notes are on the crystal's structure and ground state.", "In our tests on oxides of divalent Mn or Ni, the gap in r²SCAN with a U was mostly too narrow, by up to 1.8 eV.", "r²SCAN+U can choose the wrong magnetic order, or give one to a crystal that really has none."], "caution": "The crystal's structure or ground state is in some doubt; see the notes after the results.", "structure": {"cell": {"a": 6.115, "b": 6.356, "c": 6.639, "alpha": 67.75, "beta": 79.3, "gamma": 80.77}, "sites": [["Zn", "2i", 0.0584, 0.2224, 0.2799], ["Ni", "2i", 0.3496, 0.4036, 0.7256], ["P", "2i", 0.1459, 0.7097, 0.2684], ["P", "2i", 0.411, 0.859, 0.8268], ["O", "2i", 0.0125, 0.4203, 0.7844], ["O", "2i", 0.0267, 0.8692, 0.3862], ["O", "2i", 0.2553, 0.8814, 0.045], ["O", "2i", 0.2798, 0.7175, 0.7578], ["O", "2i", 0.3278, 0.5419, 0.3865], ["O", "2i", 0.3642, 0.2678, 0.0968], ["O", "2i", 0.4255, 0.102, 0.6785]], "relaxed_in": "r²SCAN+U (U = 2.4 eV on Ni)", "starting_structure": "a calculated one from the Materials Project"}, "values": {"refractive_index_at_long_wavelengths": 1.72, "electronic_permittivity": 2.97, "refractive_index_at_589_nm": 1.74, "refractive_index_at_589_nm_by_polarisation": {"at 5° from c": 1.72, "at 12° from a": 1.75, "at 26° from b": 1.75}, "birefringence_at_long_wavelengths": 0.029, "birefringence_at_589_nm": 0.03, "abbe_number": 66, "onset_of_direct_absorption_at_1_per_μm_eV": 5.64, "onset_above_band_gap_eV": 0.1, "onset_of_direct_absorption_at_10_per_μm_eV": 6.9, "direct_absorption_at_589_nm_per_μm": 0, "efficiency_of_an_ideal_solar_cell_0.5_μm_thick_by_direct_absorption_percent": 0.0}, "ground_state": {"method": "r²SCAN+U", "program": "dft", "energy_above_hull_meV_per_atom": 13, "magnetic_order": "antiferromagnetic"}, "notes_on_the_results": {"notes": ["Every transition is moved up by 1.26 eV, which makes the least direct gap 5.56 eV, as in HSE06. That is also its band gap, to within 0.02 eV.", "The transition across r²SCAN+U's least direct gap is forbidden or nearly so: its Kane energy 2|p|²/m is under 0.01 eV. The first transition at that point whose mean Kane energy is 1 eV or more lies 1.71 eV higher.", "Some polarisation reaches 1 per μm at 5.61 eV, and at 5.98 eV all of them do, a spread of 0.37 eV. The first polarisation lies nearly perpendicular to the ac plane and the last at 35° from a, 78° apart.", "The remaining notes are on the crystal's structure and ground state.", "The crystal lies 13 meV per atom above another structure of this formula, one from the Materials Project in space group P2_1/c."]}, "run_times": {"this_property": ["HSE06 single point with band energies (44 atoms, 12 k-points, bands at 7 k-points, spin-polarised): 84 s on 16 vCPUs (AMD EPYC).", "r²SCAN+U single point with independent-particle optics (44 atoms, 90 k-points, 295 bands, k·p interpolation between the k-points, spin-polarised): 3.5 min on 16 vCPUs (AMD EPYC).", "r²SCAN+U single point with independent-particle optics (44 atoms, 90 k-points, 1 k-point for the optics, 88 empty bands, spin-polarised): 1.9 min on 16 vCPUs (AMD EPYC).", "Together these used 1.8 vCPU-hours."]}}